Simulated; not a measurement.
{"material": "amorphous In₅₂Si₂₇W₁₆Ga₅ oxide", "family": "amorphous oxide semiconductors", "design": {"base": "In", "second": "W", "second_percent": 16, "third": "Si", "third_percent": 27, "fourth": "Ga", "fourth_percent": 5}, "nominal_atomic_percent": {"Ga": 1.74, "In": 18.09, "O": 65.22, "Si": 9.39, "W": 5.57}, "method": "One cell of this glass, which learned potentials quenched from the melt and DFT then relaxed. One cell's values scatter about the glass's. Springs kept the hot anions from pairing. So fast a quench leaves more disorder than a real glass has, and the composition may really crystallise or unmix. VASP then calculated the cells in r²SCAN+rVV10 at one k-point, without spin. A cell counts as relaxed if no force is over 0.15 eV/Å. A learned potential proposes how the ions follow a strain or a field, and directions in which it slides are pinned. That can leave one cell's modulus a fifth too high. The moduli are Voigt's averages, an upper bound. Neighbours are counted within 1.32 times the cation's usual distance to its three nearest anions, and their means are over the cations. The mean bond length averages each kind of bond's median. The formation energy is from the elements' crystals and molecules, whose runs had their own cutoff and k-meshes, with no correction. The electrons' responses are plain r²SCAN's. The spectrum is of independent electrons on a finer mesh, with the empty bands raised by HSE06's shift. Tauc's line is fitted where α is 30,000 to 200,000 per cm, and no gap is given where it ends well below the cells' lowest transitions. The index is at 633 nm, from ε∞ in a finite field, with that spectrum's dispersion.", "check_against_measurements": {"summary": "Against measurements on dense films and bulk glasses of oxides and oxynitrides, this method's mean error, and its root-mean-square error in a change, were: density 1% low and 5% (45 cases); Young's modulus 18% low and 21% (29 cases); index 1% high and 3% (34 cases); dielectric constant κ 3% low and 37% (76 cases); Tauc gap 13% low and 23% (31 cases, and 1 with no value). Over amorphous materials of all sorts, they were 1% high and 2% for 50 bond lengths, and 1% high and 13% for 53 coordination numbers. No formation energy or thermal conductivity was compared.", "properties": {"density": {"bar": "met", "least_change_taken_as_resolved": "12%"}, "Young's modulus": {"bar": "missed, with an error in a change of 21% (23% among films), against a bar of 11% and 64% for predicting no change", "least_change_taken_as_resolved": "26%"}, "refractive index": {"bar": "missed, with an error in a change of 4.1% among films, against a bar of 3.5% and 19% for predicting no change", "least_change_taken_as_resolved": "7%"}, "dielectric constant κ": {"bar": "missed, with an error in a change of 37% (45% among films), against a bar of 15% and 90% for predicting no change", "least_change_taken_as_resolved": "57%"}, "mean bond length": {"bar": "missed, with an error in a change of 2.7% among films, against a bar of 2% and 22% for predicting no change", "least_change_taken_as_resolved": "4%"}, "mean coordination number": {"bar": "missed, with an error in a change of 13% (15% among films), against a bar of 10% and 69% for predicting no change", "least_change_taken_as_resolved": "17%"}}}, "atoms_in_the_cell": {"Ga": 2, "In": 18, "O": 65, "Si": 10, "W": 5}, "density_g_per_cm3": 5.596, "youngs_modulus_gpa": 80.15, "mean_coordination": 5.114, "mean_bond_length_angstrom": 1.994, "formation_energy_ev_per_atom": -2.222, "static_dielectric_constant": 11.841, "refractive_index": 1.884, "tauc_gap_ev": 3.922, "bulk_modulus_gpa": 69.985, "shear_modulus_gpa": 30.612, "electronic_dielectric_constant": 3.428, "hse06_gap_between_levels_at_gamma_ev": 3.76, "failures": [], "structure_from_the_learned_potential": {"cubic_cell_side_angstrom": 11.014, "positions_angstrom": {"Ga": [[0.681, 10.995, 10.499], [7.981, 7.195, 10.863]], "In": [[4.593, 3.876, 4.085], [7.359, 2.165, 5.356], [1.418, 1.539, 2.417], [10.821, 7.038, 6.344], [2.071, 8.083, 9.637], [4.589, 0.537, 3.974], [10.036, 10.577, 6.726], [4.414, 2.727, 7.502], [0.56, 7.673, 1.505], [8.516, 8.532, 3.293], [1.653, 3.12, 9.046], [0.727, 4.836, 0.706], [8.338, 10.233, 0.438], [1.067, 9.617, 4.047], [10.373, 3.645, 3.882], [5.407, 6.465, 1.246], [5.178, 8.986, 9.651], [9.83, 2.35, 10.901]], "O": [[3.352, 2.564, 2.336], [10.57, 8.444, 3.076], [1.538, 5.859, 2.5], [5.949, 1.34, 8.133], [8.834, 8.613, 9.948], [1.894, 10.236, 9.132], [7.41, 5.891, 6.788], [2.149, 9.034, 2.277], [8.029, 8.387, 1.332], [6.371, 5.329, 4.295], [1.584, 2.977, 6.974], [8.99, 6.97, 4.88], [3.248, 1.542, 8.778], [0.116, 3.076, 1.802], [0.487, 5.527, 4.911], [1.456, 6.638, 10.967], [5.829, 5.228, 8.765], [8.833, 10.492, 4.92], [3.734, 2.326, 5.54], [10.022, 5.912, 1.25], [8.792, 4.85, 3.231], [8.721, 3.94, 5.527], [0.468, 1.659, 9.791], [0.19, 7.897, 8.425], [10.063, 0.342, 0.474], [4.88, 7.149, 5.949], [4.864, 7.422, 2.966], [6.858, 10.326, 9.847], [8.986, 1.952, 3.934], [2.025, 0.2, 0.862], [7.604, 9.866, 7.167], [8.227, 10.737, 2.528], [3.424, 4.365, 8.498], [7.411, 5.891, 1.211], [10.276, 5.46, 7.46], [6.955, 8.728, 4.656], [10.091, 10.356, 8.725], [8.59, 3.588, 0.866], [6.216, 3.563, 6.763], [6.288, 0.248, 5.32], [3.545, 9.086, 0.056], [1.233, 2.843, 4.26], [4.316, 10.065, 8.19], [5.861, 2.318, 3.879], [6.131, 7.476, 10.59], [4.115, 9.523, 4.784], [3.808, 7.09, 8.947], [4.265, 5.281, 10.848], [4.897, 4.588, 2.078], [0.118, 1.025, 5.836], [2.335, 0.467, 4.11], [8.243, 1.49, 9.703], [8.287, 4.039, 8.435], [8.903, 6.109, 9.743], [10.747, 4.169, 9.724], [2.174, 7.529, 4.579], [2.454, 0.268, 6.73], [0.136, 9.024, 5.845], [4.352, 10.676, 2.098], [2.305, 3.578, 0.025], [10.848, 0.233, 3.237], [5.012, 2.477, 0.003], [0.272, 9.075, 10.716], [3.279, 5.359, 4.497], [8.451, 1.224, 7.019]], "Si": [[10.298, 8.861, 9.367], [3.107, 10.012, 1.351], [9.592, 5.019, 8.838], [1.82, 5.931, 4.079], [4.296, 5.561, 9.223], [8.698, 4.998, 1.584], [7.268, 10.003, 5.566], [9.275, 0.418, 3.529], [3.021, 11.009, 8.244], [6.951, 4.652, 7.769]], "W": [[1.754, 1.734, 5.703], [7.445, 0.536, 8.464], [7.941, 5.503, 5.056], [4.106, 7.781, 4.565], [3.969, 3.5, 0.874]]}}, "structure_relaxed_by_dft": {"cubic_cell_side_angstrom": 10.967, "positions_angstrom": {"Ga": [[0.656, 10.938, 10.457], [7.942, 7.158, 10.804]], "In": [[4.612, 3.875, 4.083], [7.338, 2.157, 5.334], [1.418, 1.525, 2.383], [10.795, 7.018, 6.302], [2.044, 8.048, 9.567], [4.576, 0.547, 3.94], [10.031, 10.582, 6.686], [4.407, 2.718, 7.481], [0.521, 7.644, 1.485], [8.484, 8.476, 3.297], [1.631, 3.104, 8.996], [0.745, 4.813, 0.705], [8.286, 10.199, 0.428], [1.091, 9.568, 4.033], [10.342, 3.634, 3.882], [5.357, 6.462, 1.261], [5.147, 8.935, 9.567], [9.78, 2.35, 10.872]], "O": [[3.397, 2.485, 2.297], [10.539, 8.374, 3.107], [1.583, 5.833, 2.476], [5.924, 1.327, 8.081], [8.709, 8.585, 9.819], [1.866, 10.174, 9.087], [7.397, 5.89, 6.806], [2.133, 8.977, 2.251], [8.127, 8.336, 1.313], [6.339, 5.347, 4.309], [1.6, 2.996, 6.926], [8.965, 6.97, 4.911], [3.225, 1.52, 8.737], [0.108, 3.055, 1.777], [0.475, 5.486, 4.864], [1.426, 6.614, 10.89], [5.817, 5.195, 8.77], [8.786, 10.436, 4.904], [3.741, 2.298, 5.515], [9.987, 5.876, 1.269], [8.747, 4.847, 3.25], [8.693, 3.917, 5.542], [0.436, 1.638, 9.715], [0.155, 7.874, 8.359], [10.015, 0.348, 0.507], [4.839, 7.106, 6.017], [4.818, 7.399, 2.99], [6.774, 10.316, 9.837], [8.958, 1.946, 3.902], [2.032, 0.188, 0.836], [7.531, 9.814, 7.158], [8.16, 10.683, 2.52], [3.402, 4.355, 8.449], [7.36, 5.886, 1.234], [10.277, 5.42, 7.417], [6.891, 8.674, 4.643], [10.009, 10.339, 8.682], [8.521, 3.574, 0.881], [6.197, 3.566, 6.735], [6.252, 0.251, 5.295], [3.53, 9.023, 0.032], [1.279, 2.865, 4.197], [4.276, 10.001, 8.099], [5.87, 2.318, 3.834], [6.094, 7.466, 10.565], [4.068, 9.503, 4.82], [3.791, 7.068, 8.876], [4.213, 5.279, 10.81], [4.876, 4.57, 2.074], [0.086, 1.104, 5.765], [2.331, 0.476, 4.078], [8.213, 1.488, 9.674], [8.273, 4.009, 8.418], [8.911, 6.082, 9.716], [10.728, 4.156, 9.696], [2.166, 7.486, 4.593], [2.378, 0.258, 6.689], [0.165, 9.016, 5.84], [4.357, 10.586, 2.093], [2.314, 3.527, 0.021], [10.806, 0.202, 3.211], [5.058, 2.508, 10.892], [0.2, 9.024, 10.664], [3.275, 5.319, 4.525], [8.432, 1.225, 6.991]], "Si": [[10.197, 8.826, 9.301], [3.106, 9.945, 1.33], [9.582, 4.991, 8.794], [1.831, 5.89, 4.064], [4.275, 5.543, 9.184], [8.645, 4.983, 1.6], [7.217, 9.95, 5.551], [9.233, 0.405, 3.501], [2.986, 10.95, 8.186], [6.936, 4.635, 7.763]], "W": [[1.761, 1.749, 5.652], [7.421, 0.519, 8.43], [7.92, 5.491, 5.066], [4.097, 7.754, 4.611], [3.987, 3.465, 0.849]]}}, "run_times": ["melt and quench on the learned potential PET-MAD-S 1.6 (with VASP's single points, to correct its pressure), 6 runs (100 to 101 atoms): 2,489 to 4,967 s each on 16 vCPUs (AMD EPYC, Intel Xeon).", "r²SCAN+rVV10 relaxation in VASP, 6 runs (100 to 101 atoms): 2,853 to 6,741 s each on 16 vCPUs (AMD EPYC, Intel Xeon).", "r²SCAN response to a field in VASP, 4 runs (100 to 101 atoms): 1,956 to 3,942 s each on 16 vCPUs (AMD EPYC, Intel Xeon).", "r²SCAN+rVV10 force constants in VASP, 4 runs (100 to 101 atoms): 1,254 to 3,537 s each on 16 vCPUs (AMD EPYC, Intel Xeon).", "r²SCAN+rVV10 elastic constants in VASP, 6 runs (100 to 101 atoms): 2,045 to 3,767 s each on 16 vCPUs (AMD EPYC, Intel Xeon).", "HSE06 levels in VASP, 4 runs (100 to 101 atoms): 247 to 347 s each on 16 vCPUs (AMD EPYC, Intel Xeon).", "r²SCAN optical spectrum in VASP, 4 runs (100 to 101 atoms): 1,043 to 2,329 s each on 16 vCPUs (AMD EPYC, Intel Xeon)."]}